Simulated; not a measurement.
{"formula": "C2H8BiGeNS4", "space_group": "P2_1", "property": "vacancy", "of": {"defect": "C vacancy", "charge": 0}, "method": {"name": "r²SCAN+rVV10 supercell, relaxed in a fixed cell", "program": "dft", "known_error": "In 25 pure metals the vacancy's energy was 0.3 eV from the measured one on average and up to 1.1 eV off, and five vacancies other than O's in compounds with a gap were 0.2 to 1.1 eV too low; no alloy or metallic compound was checked, and of magnetic compounds only two oxides, whose O vacancies were 0.3 and 0.9 eV too high."}, "notes": ["Only the neutral defect was calculated, though in a crystal with a gap a charged one may cost less.", "An element's sites are numbered in the order in which the structure lists them.", "The values leave out spin–orbit coupling.", "The remaining notes are on the crystal's structure and ground state.", "Without spin–orbit coupling, the gap in r²SCAN+rVV10 of a compound of Pb, Bi or Po can be far wider than the real one, as it is in PbTe and Bi₂Te₃.", "With spin–orbit coupling a gap in r²SCAN+rVV10 is usually too narrow, so it needn't be nearer the real one than the gap without."], "structure": {"cell": {"a": 6.663, "b": 6.853, "c": 10.616, "beta": 106.26}, "sites": [["N", "2a", 0.1873, -0.0084, 0.3591], ["H", "2a", -0.0143, 0.1968, 0.4054], ["H", "2a", 0.033, 0.4556, 0.5349], ["H", "2a", 0.1404, 0.5113, 0.7052], ["H", "2a", 0.1743, 0.8492, 0.3222], ["H", "2a", 0.2176, 0.0811, 0.2882], ["H", "2a", 0.3656, 0.1456, 0.5241], ["H", "2a", 0.3506, 0.8899, 0.5471], ["H", "2a", 0.5104, -0.0158, 0.4507], ["Bi", "2a", 0.2644, 0.0789, 0.958], ["Ge", "2a", 0.2843, 0.5006, 0.1564], ["C", "2a", 0.0152, 0.5421, 0.617], ["C", "2a", 0.3664, 1.0033, 0.4786], ["S", "2a", 0.073, 0.5396, 0.2798], ["S", "2a", 0.0939, 0.4411, 0.9493], ["S", "2a", 0.4827, 0.2393, 0.1978], ["S", "2a", 0.4888, 0.7587, 0.1698]], "relaxed_in": "r²SCAN+rVV10", "starting_structure": "a calculated one from the Materials Project"}, "values": {"formation_energy_with_its_atom_put_in_its_element_eV": null, "element_as": null, "change_of_net_moment_muB": null}, "ground_state": {"method": "r²SCAN+rVV10", "program": "dft", "energy_above_hull_meV_per_atom": 24, "magnetic_order": "none"}, "notes_on_the_results": {"notes": ["Its energy isn't settled. Of the 92 atoms over 5.1 Å away, it moves 1 by more than the 0.5 Å that is allowed. The largest such move is H's 0.53 Å, so the supercell may be too small for it, or the crystal unstable. In a supercell of 136 atoms that repeats every 12.8 Å, the calculation gave 0.26 eV for the vacancy on C1, against graphite (space group P6_3/mmc). The vacancy is set against the supercell relaxed without it, which lies 0.03 eV under the undistorted crystal. A lone vacancy's energy in this crystal may be very different, so nothing here counts as a value. A learned potential (PET-OMat) gave DFT its first guess."]}, "run_times": {"this_property": ["The learned potential PET-OMat, relaxations of a supercell with a vacancy (135 atoms, 2 defect positions): 12 min on 16 vCPUs (AMD EPYC).", "r²SCAN+rVV10 relaxation in a fixed cell, 7 runs (4 k-points): from 48 s (135 atoms, 9 steps) to 3.1 min (135 atoms, 29 steps) on 16 vCPUs (AMD EPYC), summing to 11 min.", "r²SCAN+rVV10 single point, 18 runs: from 14 s (34 atoms, 48 k-points) to 45 s (136 atoms, 12 k-points) on 16 vCPUs, summing to 10 min.", "r²SCAN+rVV10 single point (34 atoms, 16 k-points): 18 s on 4 vCPUs (AMD EPYC).", "Together these used 8.8 vCPU-hours.", "Its runs, timed or not, include those on the perfect crystal, but not any shared ones behind its element's energy."]}}